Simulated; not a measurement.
{"formula": "C22H18N4O2", "space_group": "P-1", "property": "electric field gradients and quadrupole couplings", "method": {"name": "r²SCAN+rVV10", "program": "dft", "known_error": "In our tests on 74 crystals, 83 quadrupole couplings of various elements lay typically 10% from the measured ones, and within 25% four times in five, though small ones can be far off."}, "notes": ["The gradients are for atoms at rest. Vzz is the tensor's principal value of largest size. A coupling is the size of eQVzz/h, for the isotope's tabulated quadrupole moment Q (Stone, IAEA, INDC(NDS)-0833, 2021). A site's number counts its element's sites in the structure's order.", "Our tests had no ²H, and no ¹⁴N in a molecule. Where water or a CH₃, NH₃ or NH₄ group turns, a measured coupling is an average, and can be far smaller."], "caution": "Some of these results are doubtful; see the notes after them.", "structure": {"cell": {"a": 6.983, "b": 7.087, "c": 9.032, "alpha": 71.19, "beta": 87.95, "gamma": 85.11}, "sites": [["C", "2i", -0.0014, 0.3201, 0.2385], ["C", "2i", 0.0596, 0.2585, 0.3953], ["C", "2i", 0.0729, 0.7187, 0.4867], ["C", "2i", 0.1614, 0.153, 0.6969], ["C", "2i", 0.1879, 0.6062, 0.798], ["C", "2i", 0.264, 0.6434, 0.5273], ["C", "2i", 0.2895, 0.1224, 0.5802], ["C", "2i", 0.3206, 0.5902, 0.6803], ["C", "2i", 0.3678, 0.0068, 0.1165], ["C", "2i", 0.389, 0.837, 0.069], ["C", "2i", 0.4766, 0.1685, 0.048], ["H", "2i", 0.1014, 0.3067, 0.1491], ["H", "2i", 0.2084, 0.1128, 0.8173], ["H", "2i", 0.1822, 0.711, 0.2032], ["H", "2i", 0.234, 0.5636, 0.9183], ["H", "2i", 0.2675, 0.0117, 0.2097], ["H", "2i", 0.3634, 0.6305, 0.4353], ["H", "2i", 0.4332, 0.0522, 0.6125], ["H", "2i", 0.4682, 0.5359, 0.7123], ["H", "2i", 0.4588, 0.2982, 0.0876], ["O", "2i", 0.2832, 0.6774, 0.1326], ["N", "2i", 0.0158, 0.7695, 0.3355], ["N", "2i", 0.242, 0.1765, 0.4322]], "relaxed_in": "r²SCAN+rVV10", "starting_structure": "a measured one from the Crystallography Open Database"}, "values": {"sites": {"C1": {"Vzz_1e21_V_per_m2": 3.01, "asymmetry": 0.32}, "C2": {"Vzz_1e21_V_per_m2": 2.42, "asymmetry": 0.85}, "C3": {"Vzz_1e21_V_per_m2": 2.43, "asymmetry": 0.94}, "C4": {"Vzz_1e21_V_per_m2": 3.38, "asymmetry": 0.49}, "C5": {"Vzz_1e21_V_per_m2": 3.4, "asymmetry": 0.13}, "C6": {"Vzz_1e21_V_per_m2": 2.64, "asymmetry": 0.38}, "C7": {"Vzz_1e21_V_per_m2": 3.23, "asymmetry": 0.46}, "C8": {"Vzz_1e21_V_per_m2": 3.48, "asymmetry": 0.1}, "C9": {"Vzz_1e21_V_per_m2": 2.16, "asymmetry": 0.12}, "C10": {"Vzz_1e21_V_per_m2": -3.23, "asymmetry": 0.14}, "C11": {"Vzz_1e21_V_per_m2": 2.14, "asymmetry": 0.21}, "H1": {"Vzz_1e21_V_per_m2": 2.89, "asymmetry": 0.06, "isotope": "2H", "quadrupole_coupling_size_MHz": 0.2, "highest_NQR_line_MHz": 0.152}, "H2": {"Vzz_1e21_V_per_m2": 2.74, "asymmetry": 0.07, "isotope": "2H", "quadrupole_coupling_size_MHz": 0.189, "highest_NQR_line_MHz": 0.145}, "H3": {"Vzz_1e21_V_per_m2": 2.66, "asymmetry": 0.16, "isotope": "2H", "quadrupole_coupling_size_MHz": 0.184, "highest_NQR_line_MHz": 0.145}, "H4": {"Vzz_1e21_V_per_m2": 2.81, "asymmetry": 0.06, "isotope": "2H", "quadrupole_coupling_size_MHz": 0.194, "highest_NQR_line_MHz": 0.149}, "H5": {"Vzz_1e21_V_per_m2": 2.87, "asymmetry": 0.07, "isotope": "2H", "quadrupole_coupling_size_MHz": 0.198, "highest_NQR_line_MHz": 0.153}, "H6": {"Vzz_1e21_V_per_m2": 2.87, "asymmetry": 0.07, "isotope": "2H", "quadrupole_coupling_size_MHz": 0.198, "highest_NQR_line_MHz": 0.152}, "H7": {"Vzz_1e21_V_per_m2": 2.71, "asymmetry": 0.07, "isotope": "2H", "quadrupole_coupling_size_MHz": 0.188, "highest_NQR_line_MHz": 0.144}, "H8": {"Vzz_1e21_V_per_m2": 2.76, "asymmetry": 0.07, "isotope": "2H", "quadrupole_coupling_size_MHz": 0.191, "highest_NQR_line_MHz": 0.146}, "H9": {"Vzz_1e21_V_per_m2": 2.87, "asymmetry": 0.06, "isotope": "2H", "quadrupole_coupling_size_MHz": 0.198, "highest_NQR_line_MHz": 0.152}, "O": {"Vzz_1e21_V_per_m2": 14.8, "asymmetry": 0.69, "isotope": "17O", "quadrupole_coupling_size_MHz": 9.14, "highest_NQR_line_MHz": 2.55}, "N1": {"Vzz_1e21_V_per_m2": -8.77, "asymmetry": 0.36, "Vzz_axis": "at 55° to its shortest bond (to C)", "isotope": "14N", "quadrupole_coupling_size_MHz": 4.33, "highest_NQR_line_MHz": 3.64}, "N2": {"Vzz_1e21_V_per_m2": -10.3, "asymmetry": 0.47, "Vzz_axis": "at 55° to its shortest bond (to C)", "isotope": "14N", "quadrupole_coupling_size_MHz": 5.08, "highest_NQR_line_MHz": 4.4}}}, "ground_state": {"method": "r²SCAN+rVV10", "program": "dft", "energy_above_hull_meV_per_atom": 214, "magnetic_order": "none"}, "notes_on_the_results": {"notes": ["By Löwdin's projections, N1's p orbital along the axis of Vzz holds 1.56 electrons, and the two across it 1.15 each on average; N2's p orbital along the axis of Vzz holds 1.62 electrons, and the two across it 1.12 each on average. These counts move charge from anions to cations, so they compare only between sites with like neighbours, and to about 0.03 electron. In our tests such counts followed large changes of a gradient, but not always those of about 10%.", "Where the asymmetry is near 1, Vzz's sign and axis say little.", "The remaining notes are on the crystal's structure and ground state.", "Its volume ends 5% smaller than in the measured structure from which it began. The calculation leaves out thermal and zero-point expansion.", "In our tests on crystals of molecules, so narrow a gap in r²SCAN+rVV10 was typically 25 to 40% narrower than HSE06's, which may itself be too narrow."]}, "run_times": {"this_property": ["r²SCAN+rVV10 single point with electric field gradients (46 atoms, 96 k-points): 19 s on 16 vCPUs (AMD EPYC).", "r²SCAN+rVV10 single point (46 atoms, 96 k-points): 28 s on 16 vCPUs (AMD EPYC).", "Together these used 13 vCPU-minutes."]}}